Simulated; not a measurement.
{"formula": "Ca3NiTiO6", "space_group": "R-3c", "property": "effective masses", "method": {"name": "r²SCAN+U without spin–orbit coupling or phonons, as the bare bands' conductivity masses, averaged over each edge's carriers at 300 K", "program": "The DFT code and BoltzTraP2 26.3.1"}, "notes": ["A carrier's mass is the harmonic mean over directions.", "The distance to the next band is the least at one k-point, among the states within 0.1 eV of the edge.", "A density-of-states mass is that of one band with both spins which would hold as many carriers.", "The moments are held in their order, which a real crystal may have lost at 300 K. Another order, even of nearly the same energy, can halve or double a heavy mass.", "These masses can depend strongly on the U, and with the same U two codes differed by a quarter in one of our tests. Real carriers in such a crystal may hop as small polarons, which are left out.", "Coordinates of k are in the reciprocal axes of the conventional cell.", "The remaining notes are on the crystal's structure and ground state.", "In our tests on oxides of divalent Mn or Ni, the gap in r²SCAN with a U was mostly too narrow, by up to 1.8 eV.", "r²SCAN+U can choose the wrong magnetic order, or give one to a crystal that really has none."], "caution": "Some of these results are doubtful; see the notes after them.", "values": {"electron_mass_mₑ": 14, "electron_masses_by_direction_mₑ": {"in the ab plane": 30, "along c": 7.1}, "electron_density_of_states_mass_mₑ": 15, "effective_density_of_conduction_states_at_300_K_per_cm3": 1.4e+21, "conduction_bottom_at": "near k = (0.24, 0.24, 0)", "distance_to_the_next_conduction_band_of_its_spin_eV": 0.0, "distance_to_the_conduction_bottom_of_the_other_spin_eV": 0.37, "hole_mass_mₑ": 7.1, "hole_masses_by_direction_mₑ": {"in the ab plane": 8.0, "along c": 5.8}, "hole_density_of_states_mass_mₑ": 12, "effective_density_of_valence_states_at_300_K_per_cm3": 1e+21, "valence_top_at": "near k = (0, 0, 0.86)", "distance_to_the_next_valence_band_of_its_spin_eV": 0.0, "distance_to_the_valence_top_of_the_other_spin_eV": 0.05}, "structure": {"cell": {"a": 9.265, "c": 10.594}, "sites": [["Ca", "18e", 0.3568, 0, 0.25], ["Ni", "6a", 0, 0, 0.25], ["Ti", "6b", 0, 0, 0], ["O", "36f", 0.0315, 0.1827, 0.3897]], "relaxed_in": "r²SCAN+U (U = 2.4 eV on Ni and 1.4 eV on Ti)", "starting_structure": "a calculated one from the Materials Project"}, "ground_state": {"method": "r²SCAN+U", "program": "dft", "energy_above_hull_meV_per_atom": 68, "magnetic_order": "ferromagnetic", "kind_of_order_is_decided_in_this_method": false}, "notes_on_the_results": {"notes": ["Two bands of one spin meet at the valence top, to within 5 meV.", "HSE06 puts the valence top at zone-boundary point k = (0.5, 0.5, 0), so the holes' masses may differ from these.", "The remaining notes are on the crystal's structure and ground state.", "The magnetic order is undecided, since the lowest states are too close to rank with confidence."], "on_the_method": {"known_error": "We have no test on magnets or on bands as narrow as its electrons' and holes', whose masses depend strongly on the functional and the U, and whose real carriers often hop as small polarons."}}, "run_times": {"this_property": ["r²SCAN+U single point with band energies, 7 runs (22 atoms, 160 k-points, spin-polarised): from 13 s (bands at 1 k-point) to 81 s (bands at 320 k-points) on 16 vCPUs (AMD EPYC), summing to 5.3 min.", "BoltzTraP2, band interpolation and Boltzmann transport (22 atoms, 22 bands, 433 irreducible k-points): 17 s on 4 vCPUs (AMD EPYC).", "Together these used 86 vCPU-minutes."]}}